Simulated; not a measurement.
{"series": "H in the O vacancy + H on a nearby anion → the vacancy + H₂, in a cell of charge +2, at the vacancy that O113 leaves in a stack of amorphous HfO₂ on amorphous InGa₃Zn₂O₈, and in stacks made from the same glass, by the channel's share of In among In and Ga", "what_changes": "the channel's share of In among In and Ga, and with it the glass's own bonds and built-in field, as it rearranged when its cations were replaced. So a change between members is partly an accident of this small cell, and needn't have the sign of the mean over a film", "about": "These values are gathered from the members' own records, and the series may have further members that aren't given here. A pair of members is compared in the methods that have both. The methods disagree on it if two put it in opposite orders, each by more than any stated margin, and it's otherwise too close to tell if one is within that margin. Signs are counted likewise. A percentage is null where the mean size is within the margin. Agreement between methods doesn't show that they're right.", "quantities": [{"quantity": "the barrier from the start, in eV", "methods_and_checks": ["Plane-wave PAW DFT, with waves that fade out about a cutoff of 510 eV and end at 561, the one k-point (¼, ¼, ¼) and 0.01 eV of Gaussian smearing. A learned potential proposed each route, and r²SCAN and HSE06 each relaxed its ends and its elastic band, unless a member's note says otherwise. The other hybrids are single points on HSE06's path, and the other functionals on r²SCAN's. Each member has its own lowest route, so the partner atoms can differ, as well as what the series changes. A route has a start and an end. Each is this route's own local minimum, with the reactants or the products side by side, and their lowest form can lie well under it. Against 10 measured activation energies of H₂'s reaction with dangling bonds and of the H's loss, with zero-point terms, HSE06 was 0.35 eV off on average (16% of their size). That missed our marks, but beat predicting no change between like cases. The others' mean misses were: HISS 0.36 eV (17%), r²SCAN 0.39 eV (18%). At the Si and Ge of a channel, its barriers counted from H₂ in the gas were on average 0.33 eV too low (21%), and its energies to free an H atom 0.48 eV too high (18%). Some of the measured barriers count from H₂ dissolved in the oxide, which could move that first error by 0.1 eV (6%) either way. Those are all in Si, SiGe, SiC or SiO₂, and no other material's, passivant's or step's energy was checked."], "members": [{"member": "25%: a vacancy of O, with amorphous InGa₃Zn₂O₈", "note": "In HSE06 the program warned that an end may lie above its minimum, which would make the barrier from it too low. In r²SCAN another route's start, with the reactants placed otherwise, lies 0.61 eV under this one's, so the barrier from there is that much higher. In r²SCAN another route's end, with the products placed otherwise, lies 0.23 eV under this one's, so the barrier from there is that much higher. The two paths differ in whether Zn51–O95 and Zn58–O63 change, so some of the functionals' spread may come from that.", "HSE06": 0.35, "HISS": 0.36, "r²SCAN": 0.29}, {"member": "50%: a vacancy of O, with amorphous InGaZnO₄", "note": "In HSE06 and r²SCAN an atom over 5 Å away moves by over 0.4 Å between the ends, so the energies may include a change in the stack itself. In r²SCAN another route's end, with the products placed otherwise, lies 0.70 eV under this one's, so the barrier from there is that much higher. The two paths differ in whether Hf178–H261 changes, so some of the functionals' spread may come from that.", "HSE06": 1.43, "HISS": 1.69, "r²SCAN": 1.17}, {"member": "75%: a vacancy of O, with amorphous In₃GaZn₂O₈", "note": "In r²SCAN another route's end, with the products placed otherwise, lies 0.22 eV under this one's, so the barrier from there is that much higher.", "HSE06": 0.57, "HISS": 0.61, "r²SCAN": 0.46}], "agreement": {"margin": 0.05, "all methods": {"on_each_member's_sign": {"agree": 3, "disagree": 0}, "on_each_pair's_order": {"agree": 3, "disagree": 0}}, "HISS against HSE06": {"on_each_member's_sign": {"agree": 3, "disagree": 0}, "on_each_pair's_order": {"agree": 3, "disagree": 0}, "mean_difference": 0.103, "mean_absolute_difference_as_percent_of_the_mean_size": 13.2, "mean_absolute_difference_in_changes_between_members_as_percent_of_their_mean_size": 23.1}, "r²SCAN against HSE06": {"on_each_member's_sign": {"agree": 3, "disagree": 0}, "on_each_pair's_order": {"agree": 3, "disagree": 0}, "mean_difference": -0.143, "mean_absolute_difference_as_percent_of_the_mean_size": 18.3, "mean_absolute_difference_in_changes_between_members_as_percent_of_their_mean_size": 18.5}}}, {"quantity": "the reverse barrier, in eV", "methods_and_checks": ["Plane-wave PAW DFT, with waves that fade out about a cutoff of 510 eV and end at 561, the one k-point (¼, ¼, ¼) and 0.01 eV of Gaussian smearing. A learned potential proposed each route, and r²SCAN and HSE06 each relaxed its ends and its elastic band, unless a member's note says otherwise. The other hybrids are single points on HSE06's path, and the other functionals on r²SCAN's. Each member has its own lowest route, so the partner atoms can differ, as well as what the series changes. A route has a start and an end. Each is this route's own local minimum, with the reactants or the products side by side, and their lowest form can lie well under it. Against 10 measured activation energies of H₂'s reaction with dangling bonds and of the H's loss, with zero-point terms, HSE06 was 0.35 eV off on average (16% of their size). That missed our marks, but beat predicting no change between like cases. The others' mean misses were: HISS 0.36 eV (17%), r²SCAN 0.39 eV (18%). At the Si and Ge of a channel, its barriers counted from H₂ in the gas were on average 0.33 eV too low (21%), and its energies to free an H atom 0.48 eV too high (18%). Some of the measured barriers count from H₂ dissolved in the oxide, which could move that first error by 0.1 eV (6%) either way. Those are all in Si, SiGe, SiC or SiO₂, and no other material's, passivant's or step's energy was checked."], "members": [{"member": "25%: a vacancy of O, with amorphous InGa₃Zn₂O₈", "note": "In HSE06 the program warned that an end may lie above its minimum, which would make the barrier from it too low. In r²SCAN another route's start, with the reactants placed otherwise, lies 0.61 eV under this one's, so the barrier from there is that much higher. In r²SCAN another route's end, with the products placed otherwise, lies 0.23 eV under this one's, so the barrier from there is that much higher. The two paths differ in whether Zn51–O95 and Zn58–O63 change, so some of the functionals' spread may come from that.", "HSE06": 0.35, "HISS": 0.47, "r²SCAN": 0.33}, {"member": "50%: a vacancy of O, with amorphous InGaZnO₄", "note": "In HSE06 and r²SCAN an atom over 5 Å away moves by over 0.4 Å between the ends, so the energies may include a change in the stack itself. In r²SCAN another route's end, with the products placed otherwise, lies 0.70 eV under this one's, so the barrier from there is that much higher. The two paths differ in whether Hf178–H261 changes, so some of the functionals' spread may come from that.", "HSE06": 0.65, "HISS": 0.7, "r²SCAN": 0.63}, {"member": "75%: a vacancy of O, with amorphous In₃GaZn₂O₈", "note": "In r²SCAN another route's end, with the products placed otherwise, lies 0.22 eV under this one's, so the barrier from there is that much higher.", "HSE06": 0.24, "HISS": 0.31, "r²SCAN": 0.23}], "agreement": {"margin": 0.05, "all methods": {"on_each_member's_sign": {"agree": 3, "disagree": 0}, "on_each_pair's_order": {"agree": 3, "disagree": 0}}, "HISS against HSE06": {"on_each_member's_sign": {"agree": 3, "disagree": 0}, "on_each_pair's_order": {"agree": 3, "disagree": 0}, "mean_difference": 0.08, "mean_absolute_difference_as_percent_of_the_mean_size": 19.4, "mean_absolute_difference_in_changes_between_members_as_percent_of_their_mean_size": 17.1}, "r²SCAN against HSE06": {"on_each_member's_sign": {"agree": 3, "disagree": 0}, "on_each_pair's_order": {"agree": 3, "disagree": 0}, "mean_difference": -0.0167, "mean_absolute_difference_as_percent_of_the_mean_size": 4.0, "mean_absolute_difference_in_changes_between_members_as_percent_of_their_mean_size": 2.4}}}, {"quantity": "the reaction energy, in eV", "methods_and_checks": ["Plane-wave PAW DFT, with waves that fade out about a cutoff of 510 eV and end at 561, the one k-point (¼, ¼, ¼) and 0.01 eV of Gaussian smearing. A learned potential proposed each route, and r²SCAN and HSE06 each relaxed its ends and its elastic band, unless a member's note says otherwise. The other hybrids are single points on HSE06's path, and the other functionals on r²SCAN's. Each member has its own lowest route, so the partner atoms can differ, as well as what the series changes. A route has a start and an end. Each is this route's own local minimum, with the reactants or the products side by side, and their lowest form can lie well under it. Against 10 measured activation energies of H₂'s reaction with dangling bonds and of the H's loss, with zero-point terms, HSE06 was 0.35 eV off on average (16% of their size). That missed our marks, but beat predicting no change between like cases. The others' mean misses were: HISS 0.36 eV (17%), r²SCAN 0.39 eV (18%). At the Si and Ge of a channel, its barriers counted from H₂ in the gas were on average 0.33 eV too low (21%), and its energies to free an H atom 0.48 eV too high (18%). Some of the measured barriers count from H₂ dissolved in the oxide, which could move that first error by 0.1 eV (6%) either way. Those are all in Si, SiGe, SiC or SiO₂, and no other material's, passivant's or step's energy was checked."], "members": [{"member": "25%: a vacancy of O, with amorphous InGa₃Zn₂O₈", "note": "In HSE06 the program warned that an end may lie above its minimum, which would make the barrier from it too low. In r²SCAN another route's start, with the reactants placed otherwise, lies 0.61 eV under this one's, so the barrier from there is that much higher. In r²SCAN another route's end, with the products placed otherwise, lies 0.23 eV under this one's, so the barrier from there is that much higher. The two paths differ in whether Zn51–O95 and Zn58–O63 change, so some of the functionals' spread may come from that.", "HSE06": -0.01, "HISS": -0.1, "r²SCAN": -0.03}, {"member": "50%: a vacancy of O, with amorphous InGaZnO₄", "note": "In HSE06 and r²SCAN an atom over 5 Å away moves by over 0.4 Å between the ends, so the energies may include a change in the stack itself. In r²SCAN another route's end, with the products placed otherwise, lies 0.70 eV under this one's, so the barrier from there is that much higher. The two paths differ in whether Hf178–H261 changes, so some of the functionals' spread may come from that.", "HSE06": 0.78, "HISS": 0.99, "r²SCAN": 0.54}, {"member": "75%: a vacancy of O, with amorphous In₃GaZn₂O₈", "note": "In r²SCAN another route's end, with the products placed otherwise, lies 0.22 eV under this one's, so the barrier from there is that much higher.", "HSE06": 0.33, "HISS": 0.3, "r²SCAN": 0.24}], "agreement": {"margin": 0.05, "all methods": {"on_each_member's_sign": {"agree": 2, "disagree": 0, "too_close_to_tell": 1}, "on_each_pair's_order": {"agree": 3, "disagree": 0}}, "HISS against HSE06": {"on_each_member's_sign": {"agree": 2, "disagree": 0, "too_close_to_tell": 1}, "on_each_pair's_order": {"agree": 3, "disagree": 0}, "mean_difference": 0.03, "mean_absolute_difference_as_percent_of_the_mean_size": 29.5, "mean_absolute_difference_in_changes_between_members_as_percent_of_their_mean_size": 38.0}, "r²SCAN against HSE06": {"on_each_member's_sign": {"agree": 2, "disagree": 0, "too_close_to_tell": 1}, "on_each_pair's_order": {"agree": 3, "disagree": 0}, "mean_difference": -0.117, "mean_absolute_difference_as_percent_of_the_mean_size": 31.2, "mean_absolute_difference_in_changes_between_members_as_percent_of_their_mean_size": 27.8}}}]}